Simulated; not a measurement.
{"formula": "KNaO", "space_group": "P4/nmm", "property": "Seebeck coefficient against doping and temperature", "of": {"carriers": "electrons"}, "method": {"name": "Boltzmann equation at a constant relaxation time, on HSE06's bands with spin–orbit coupling, as our own script fitted them to its levels and r²SCAN's", "program": "The DFT code and BoltzTraP2 26.3.1", "known_error": "In our only tests with gaps over 1 eV in r²SCAN, on three oxides and TiCoSb, whose gaps reach 2.2 eV, it fell short of all 14 measured coefficients, typically by a third."}, "notes": ["BoltzTraP2 interpolated the bands from 98 k-points that symmetry leaves distinct, and misses further points near the edges by about 4 meV.", "Each mass is that of one parabolic band with as many electrons and the same conductivity or Seebeck coefficient.", "The values without an axis are for grains of all orientations side by side.", "While one sign of carrier conducts, the coefficient depends on how the relaxation time changes with energy, and not on its length. The second set of values has scattering in proportion to the density of states, which in doped crystals missed measurements by more, nearly always falling short, and sometimes had the wrong sign.", "The highest power factor is sought among the dopings of 10¹⁷ to 10²¹ per cm³ that give the coefficient the carriers' own sign, and leave the Fermi level within 0.5 eV of the gap.", "Doping only moves the Fermi level in the static crystal's bands, which is crude at 10²¹ per cm³. Phonon drag and polarons are left out, and whether the crystal can be so doped or so heated isn't calculated.", "The remaining notes are on the crystal's structure and ground state.", "The gap in r²SCAN is typically 20 to 30% too narrow, by our tests."], "caution": "Some of these results are doubtful; see the notes after them.", "structure": {"origin_choice": 2, "cell": {"a": 3.966, "c": 6.175}, "sites": [["K", "2c", 0.25, 0.25, 0.365], ["Na", "2a", 0.75, 0.25, 0], ["O", "2c", 0.25, 0.25, 0.7937]], "relaxed_in": "r²SCAN", "starting_structure": "a calculated one from the Materials Project"}, "values": {"net_doping_per_cm3": [1e+18, 1e+19, 1e+20, 1e+21], "seebeck_coefficient_microvolt_per_K": {"300 K": [-370, -182, -53, null], "600 K": [-460, -265, -101, null], "900 K": [-513, -317, -139, null]}, "seebeck_coefficient_with_scattering_by_density_of_states_microvolt_per_K": {"300 K": [-321, -142, -33, null], "600 K": [-411, -219, -67, null], "900 K": [-463, -268, -98, null]}, "seebeck_coefficient_by_axis_microvolt_per_K": {"a": {"300 K": [-370, -182, -54, null], "600 K": [-460, -266, -101, null], "900 K": [-513, -317, -140, null]}, "c": {"300 K": [-370, -182, -53, null], "600 K": [-459, -265, -100, null], "900 K": [-513, -317, -139, null]}}, "conductivity_over_relaxation_time_1e18_per_ohm_m_s": {"300 K": [0.073, 0.72, 6.9, null], "600 K": [0.071, 0.7, 6.8, null], "900 K": [0.069, 0.69, 6.6, null]}, "conductivity_over_relaxation_time_by_axis_1e18_per_ohm_m_s": {"a": {"300 K": [0.074, 0.73, 7.0, null], "600 K": [0.072, 0.72, 6.9, null], "900 K": [0.07, 0.7, 6.8, null]}, "c": {"300 K": [0.07, 0.7, 6.6, null], "600 K": [0.068, 0.68, 6.5, null], "900 K": [0.066, 0.66, 6.4, null]}}, "fermi_level_above_the_conduction_band_bottom_eV": {"300 K": [-0.04, 0.03, 0.2, null], "600 K": [-0.15, -0.02, 0.19, null], "900 K": [-0.27, -0.08, 0.17, null]}, "conductivity_mass_in_electron_masses": {"300 K": [0.39, 0.39, 0.41, null], "600 K": [0.4, 0.4, 0.42, null], "900 K": [0.41, 0.41, 0.42, null]}, "seebeck_mass_in_electron_masses": {"300 K": [0.38, 0.38, 0.39, null], "600 K": [0.38, 0.39, 0.39, null], "900 K": [0.39, 0.39, 0.39, null]}, "highest_power_factor_over_relaxation_time_1e10_W_per_m_K2_s": {"300 K": 2.6, "600 K": 7.1, "900 K": 13}, "doping_at_that_power_factor_per_cm3": {"300 K": 2e+19, "600 K": 6e+19, "900 K": 1e+20}, "seebeck_coefficient_at_that_power_factor_microvolt_per_K": {"300 K": -129, "600 K": -133, "900 K": -134}, "gap_of_these_bands_eV": 3.82}, "ground_state": {"method": "r²SCAN", "program": "dft", "energy_above_hull_meV_per_atom": 2, "magnetic_order": "none"}, "notes_on_the_results": {"notes": ["The bands are r²SCAN's, corrected by a fit to HSE06's own levels at 60 k-points. Near the edges the fit misses a point that is left out of it by about 3 meV, on average.", "The bands have a gap of 3.82 eV, against a gap of 3.02 eV in r²SCAN with spin–orbit coupling.", "Within 0.3 eV of their bottom, the conduction bands have minima at Γ (one valley).", "A null Seebeck coefficient at one doping is where the Fermi level would lie over 0.5 eV beyond the gap, which wasn't calculated."]}, "run_times": {"this_property": ["r²SCAN+SOC single point with band energies, 3 runs (6 atoms, 96 k-points): from 10 s (bands at 17 k-points) to 15 s (bands at 50 k-points) on 4 vCPUs (AMD EPYC), summing to 35 s.", "r²SCAN+SOC single point with band energies (6 atoms, 96 k-points, bands at 63 k-points): 9 s on 16 vCPUs (AMD EPYC).", "Gaussian-process model of a hybrid's correction to the bands, 3 runs: 1 to 2 s each on 4 vCPUs (Intel Xeon), summing to 5 s.", "HSE06+SOC single point with band energies, 2 runs (6 atoms, 75 k-points, light settings): 30 s (bands at 20 k-points) and 36 s (bands at 28 k-points) on 16 vCPUs (AMD EPYC).", "BoltzTraP2, band interpolation and Boltzmann transport (6 atoms, 7 bands, 98 irreducible k-points): 7 s on 4 vCPUs (Intel Xeon).", "BoltzTraP2, band interpolation and search for valleys (6 atoms, 7 bands, 98 irreducible k-points): 4 s on 4 vCPUs (Intel Xeon).", "Together these used 23 vCPU-minutes."]}}